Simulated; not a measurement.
{"formula": "Ba3Ir2Ga", "space_group": "P2_1/c", "property": "Mössbauer parameters", "of": {"nucleus": "193Ir"}, "method": {"name": "r²SCAN", "program": "dft", "known_error": "These runs use's own PAW data, which differ from the ground state's."}, "notes": ["Spin–orbit coupling is left out, which can move the gradients at and beside Ir. In our tests it moved some heavy elements' by next to nothing, and Bi's in Bi₂Se₃ by over half.", "Where the asymmetry is near 1, the signs and Vzz's axis say little."], "values": {"sites": {"Ir1": {"isomer_shift_mm_per_s": 1.77, "quadrupole_splitting_mm_per_s": 2.84, "Vzz_1e21_V_per_m2": 16.0, "asymmetry": 0.99}, "Ir2": {"isomer_shift_mm_per_s": 1.95, "quadrupole_splitting_mm_per_s": -3.93, "Vzz_1e21_V_per_m2": -25.2, "asymmetry": 0.25, "Vzz_axis": "towards a neighbouring Ga"}}, "mean_isomer_shift_mm_per_s": 1.86}, "structure": {"cell": {"a": 6.54, "b": 12.257, "c": 10.213, "beta": 108.93}, "sites": [["Ba", "4e", 0.1758, 0.2284, 0.3426], ["Ba", "4e", 0.2162, 0.5885, 0.9643], ["Ba", "4e", 0.2898, 0.5422, 0.5873], ["Ir", "4e", 0.2357, 0.5194, 0.2591], ["Ir", "4e", 0.3706, 0.1432, 0.6585], ["Ga", "4e", 0.4047, 0.6963, 0.3155]], "relaxed_in": "r²SCAN", "starting_structure": "a calculated one from the Alexandria database"}, "ground_state": {"method": "r²SCAN", "program": "dft", "energy_above_hull_meV_per_atom": 29, "magnetic_order": "none"}, "notes_on_the_results": {"notes": ["The parameters are for atoms at rest. Velocities are for the γ ray of 73 keV. The splitting has the sign of eQVzz, for the ground level's tabulated quadrupole moment Q of +751 mb (Stone, IAEA, INDC(NDS)-0833, 2021). A site's number counts its element's sites in the structure's order.", "At Ir1 the asymmetry is so near 1 that the quadrupole splitting and Vzz have no sign.", "By Löwdin's projections in the DFT code, Ir1's d orbitals hold 8.16 electrons, and dxy + dx²−y² − (dxz + dyz)/2 − dz² is −0.18, with z along the axis of Vzz; Ir2's d orbitals hold 8.16 electrons, and dxy + dx²−y² − (dxz + dyz)/2 − dz² is +0.30, with z along the axis of Vzz. These counts move charge from anions to cations, so they compare only between sites with like neighbours, and to about 0.03 electron. A positive imbalance makes Vzz more positive, but uneven p orbitals, which aren't counted, often outweigh it.", "The isomer shift is against Ir metal, from the density at the nucleus by a straight line that is fitted to the measured shifts of 7 sites. So few sites make the known error itself unsure, and five of them are complex ions, which we calculated in salts of our own choice."]}, "run_times": {"this_property": ["r²SCAN single point with electric field gradients (24 atoms, 240 k-points): 1.8 min on 16 vCPUs (Intel Xeon).", "r²SCAN single point with electric field gradients on a coarser k-mesh as a check (24 atoms, 120 k-points): 53 s on 16 vCPUs (Intel Xeon).", "r²SCAN single point (24 atoms, 120 k-points): 39 s on 16 vCPUs (AMD EPYC).", "Together these used 54 vCPU-minutes."]}}